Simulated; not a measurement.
{"reaction": "GeMe(OMe)3 → GeMe(OMe)2 + OMe", "what": "Loss of OMe from trimethoxy(methyl)germane as a radical, in the gas", "ligands": {"Me": "methyl", "OMe": "methoxo"}, "about": "Each species is calculated as one uncharged molecule in vacuum, in its lowest form found, whatever its form in a real solid, liquid or vapour. Molecules are chosen to fill series, and some have never been made.", "series": ["Loss of OMe from MMe(OMe)3 as a radical, in the gas", "Loss of X from GeMeX3 as a radical, in the gas", "Loss of OMe from Ge(OMe)ₙMe₄₋ₙ as a radical, in the gas"], "method": {"program": "The DFT code, in Gaussian basis sets, with all electrons and scalar relativity (X2C).", "structures": "Shapes, conformers and spins were searched with the learned potential OrbMol-v2. The lowest few of each spin were then relaxed in PBE0-D3(BJ), which also gave the harmonic vibrations. That used x2c-TZVPPall on C and H, and the energies' basis on other atoms.", "energies": "Single points on those structures, each with a search for lower electronic states, in x2c-TZVPPall (quadruple zeta from K on) with added diffuse functions, and with no counterpoise correction. Open shells are unrestricted, and so is a singlet where that lowers it. Each species has the spin that is lowest in ωB97M-V, which is the main method. ωB97M(2) is a double hybrid.", "CCSD(T)": "On restricted Hartree–Fock orbitals, in x2c-TZVPPall, plus MP2's change on going to x2c-QZVPPall with added diffuse functions. Hf to Hg instead have cc-pwCVTZ-PP and cc-pwCVQZ-PP, with core potentials. The valence is correlated, with any shells just under it, and the rest is frozen. It isn't extrapolated to a complete basis.", "thermal_terms": "An ideal gas at 1 bar, of rigid rotors with PBE0-D3(BJ)'s unscaled harmonic vibrations. The entropy of modes under about 100 cm⁻¹ is damped by Grimme's formula. Only one conformer counts, so entropies and free energies of floppy molecules are rough. All the methods share these terms, and the spin–orbit shift.", "charges_and_bond_orders": "Intrinsic charges and spin populations come from the DFT code's own form of intrinsic atomic orbitals, and bond orders are Wiberg–Mayer indices in similar orbitals.", "spin_orbit_coupling": "Only degenerate radicals' first-order lowering is counted, from their PBE0 orbitals, or for a free atom from the DFT code's built-in PBE atom."}, "check_against_measurements": "This reaction counts as unchecked, as the check had too few cases like it. On 36 measured main-group bond enthalpies (nearly all to H, halogens or alkyls, and none of them to Ga or In), ωB97M-V is off by a mean of 10 kJ/mol (3.1%), and passes the marks that were set beforehand.", "check_of_the_search": "Of 139 random reactions that were searched again, with 2.5 times the effort and other random starts, 0 of 263 species and 2 of 32 saddles came out over 4 kJ/mol lower. The largest fall in a barrier was 41 kJ/mol (13%). The reaction enthalpies moved by a mean of 0.1 kJ/mol (0.04%). That leaves out 1 whose repeat hadn't ended.", "products_less_reactants": {"enthalpy_at_298_K_kJ_per_mol": {"ωB97M-V": 379.9, "PBE0-D3(BJ)": 361.9, "r²SCAN-D4": 354.0, "ωB97M(2)": 392.8, "CCSD(T)": 399.9}, "agreement": "The 5 values agree on its sign. They span 46 kJ/mol, or 12% of ωB97M-V's.", "its_parts_kJ_per_mol": {"ωB97M-V electronic energy": 396.6, "spin–orbit shift": -0.8, "PBE0-D3(BJ) zero-point energy": -18.5, "heating to 298 K": 2.6}, "PBE0-D3(BJ)_entropy_at_298_K_J_per_mol_K": 179, "ωB97M-V_Gibbs_energy_at_1_bar_kJ_per_mol": {"298 K": 327, "500 K": 289, "700 K": 251}, "D3(BJ)_dispersion's_part_of_PBE0's_value_kJ_per_mol": 10.1}, "the_broken_bond_in_PBE0-D3(BJ)": {"ligand": "OMe", "distances_Å": {"Ge–O": 1.771}, "bond_order": 0.75, "relaxed_force_constant_N_per_m": 373, "ligand's_intrinsic_charge_e": -0.45, "ligand's_Bader_charge_e": -0.65, "electronic_energy_to_part_the_unrelaxed_fragments_kJ_per_mol": 391, "their_relaxation_afterwards_kJ_per_mol": {"the rest": -7, "the ligand": -6}}, "ceilings_on_the_rate": {"method": "A rough ceiling, as no path was searched: the equilibrium constant, times the rate at which the two products would rejoin if every collision of hard spheres 5 Å across did so, and at most kT/h. A barrier to rejoining, a change of spin or the need to line up makes the real rate lower, perhaps by powers of ten. It's the forward rate alone, in the high-pressure limit, so a small molecule at a reactor's pressure can be far slower, and a surface far faster. The rates aren't checked against measurements, and an error of 10 kJ/mol changes one 8-fold at 300 °C. The methods share their entropies, whose error can be tenfold too, and isn't in the spread.", "200 °C": {"log10_of_the_rate_per_s": {"ωB97M-V": -22.6, "PBE0-D3(BJ)": -20.6, "r²SCAN-D4": -19.7, "ωB97M(2)": -24.0, "CCSD(T)": -24.8}, "spread_across_methods_in_powers_of_ten": 5.1, "in_ωB97M-V": {"set_by": "the products' parting", "ΔH_kJ_per_mol": 379, "log10_of_the_prefactor_of_exp(−ΔH/RT)_per_s": 19.3}}, "300 °C": {"log10_of_the_rate_per_s": {"ωB97M-V": -15.3, "PBE0-D3(BJ)": -13.6, "r²SCAN-D4": -12.9, "ωB97M(2)": -16.4, "CCSD(T)": -17.1}, "spread_across_methods_in_powers_of_ten": 4.2, "in_ωB97M-V": {"set_by": "the products' parting", "ΔH_kJ_per_mol": 378, "log10_of_the_prefactor_of_exp(−ΔH/RT)_per_s": 19.2}}, "400 °C": {"log10_of_the_rate_per_s": {"ωB97M-V": -10.1, "PBE0-D3(BJ)": -8.7, "r²SCAN-D4": -8.1, "ωB97M(2)": -11.1, "CCSD(T)": -11.7}, "spread_across_methods_in_powers_of_ten": 3.6, "in_ωB97M-V": {"set_by": "the products' parting", "ΔH_kJ_per_mol": 378, "log10_of_the_prefactor_of_exp(−ΔH/RT)_per_s": 19.2}}}, "species": [{"species": "GeMe(OMe)3", "name": "trimethoxy(methyl)germane", "formula": "C4H12GeO3", "spin": "singlet", "starts_relaxed": {"by the learned potential": 32, "by DFT, until clearly higher": 3}, "in_PBE0-D3(BJ)": {"bonds_to_the_centre": [{"ligand": "Me", "count": 1, "distances_Å": {"Ge–C": 1.914}, "bond_order": 0.9, "relaxed_force_constant_N_per_m": 289, "ligand's_intrinsic_charge_e": -0.21}, {"ligand": "OMe", "count": 2, "distances_Å": {"Ge–O": 1.771}, "bond_order": 0.75, "relaxed_force_constant_N_per_m": 373, "ligand's_intrinsic_charge_e": -0.45}, {"ligand": "OMe", "count": 1, "distances_Å": {"Ge–O": 1.756}, "bond_order": 0.79, "relaxed_force_constant_N_per_m": 399, "ligand's_intrinsic_charge_e": -0.43}], "angles_degrees": {"C–Ge–O": [107, 110, 116], "O–Ge–O": [104, 107, 112]}, "centre's_charge_e": {"intrinsic": 1.53, "Bader": 2.25}, "dipole_moment_D": 1.02, "highest_filled_level_eV": -7.74, "orbital_gap_eV": 7.49, "zero_point_energy_kJ_per_mol": 428.3, "entropy_at_298_K_J_per_mol_K": 479, "strongest_harmonic_infrared_bands_[cm⁻¹,km/mol]": [[637, 95], [817, 86], [1113, 365], [1132, 210], [3005, 118]], "atoms_Å": "Ge 0.000 0.000 0.000; C 0.982 0.145 -1.636; H 0.409 -0.300 -2.448; H 1.178 1.193 -1.856; H 1.929 -0.381 -1.530; C -1.869 2.001 -0.204; O -1.660 0.617 -0.036; H -1.586 2.339 -1.208; H -1.310 2.594 0.528; H -2.933 2.200 -0.068; C -1.222 -2.122 1.299; O -0.186 -1.689 0.443; H -1.316 -3.204 1.184; H -2.180 -1.658 1.051; H -0.991 -1.908 2.348; C 0.437 0.901 2.563; O 0.881 0.921 1.225; H 0.962 1.689 3.106; H 0.662 -0.056 3.046; H -0.640 1.086 2.646"}}, {"species": "GeMe(OMe)2", "name": "dimethoxo(methyl)germanium", "formula": "C3H9GeO2", "spin": "doublet", "⟨S²⟩_in_ωB97M-V": 0.753, "starts_relaxed": {"by the learned potential": 32, "by DFT, until clearly higher": 3}, "in_PBE0-D3(BJ)": {"bonds_to_the_centre": [{"ligand": "Me", "count": 1, "distances_Å": {"Ge–C": 1.951}, "bond_order": 0.94, "relaxed_force_constant_N_per_m": 231, "ligand's_intrinsic_charge_e": -0.19}, {"ligand": "OMe", "count": 2, "distances_Å": {"Ge–O": 1.789}, "bond_order": 0.83, "relaxed_force_constant_N_per_m": 333, "ligand's_intrinsic_charge_e": -0.42}], "angles_degrees": {"C–Ge–O": [104, 105], "O–Ge–O": [109]}, "centre's_charge_e": {"intrinsic": 1.03, "Bader": 1.55}, "centre's_intrinsic_spin_population": 0.65, "dipole_moment_D": 0.87, "highest_filled_level_eV": -5.89, "orbital_gap_eV": 3.17, "zero_point_energy_kJ_per_mol": 314.4, "entropy_at_298_K_J_per_mol_K": 424, "strongest_harmonic_infrared_bands_[cm⁻¹,km/mol]": [[599, 148], [1108, 115], [1129, 267], [3007, 159], [3066, 84]], "atoms_Å": "Ge 0.000 0.000 0.000; C -0.414 1.239 1.450; H 0.041 0.880 2.371; H -1.492 1.324 1.572; H 0.008 2.206 1.174; C -0.578 0.235 -2.747; O -0.416 0.874 -1.504; H 0.363 -0.177 -3.129; H -1.314 -0.576 -2.701; H -0.938 0.978 -3.462; C 2.532 -0.568 -1.036; O 1.775 -0.178 0.083; H 2.232 -1.552 -1.414; H 3.578 -0.629 -0.731; H 2.452 0.158 -1.852"}}, {"species": "OMe", "name": "methoxyl radical", "formula": "CH3O", "smiles": "C[O]", "spin": "doublet", "⟨S²⟩_in_ωB97M-V": 0.754}], "run_times": ["search over shapes, conformers and spins, with the learned potential OrbMol-v2, 3 runs (5 to 20 atoms): 16 to 184 s each on 4 vCPUs (AMD EPYC).", "PBE0-D3(BJ) relaxations and vibrations, in the DFT code, 2 runs (15 to 20 atoms): 217 to 370 s each on 8 vCPUs (AMD EPYC).", "single points in four functionals, with PBE0's charges and bond orders, in the DFT code, 2 runs (15 to 20 atoms): 62 to 103 s each on 8 vCPUs (AMD EPYC).", "PBE0-D3(BJ) relaxations and vibrations, in the DFT code (5 atoms): 26 s on 4 vCPUs (AMD EPYC).", "single points in four functionals, with PBE0's charges and bond orders, in the DFT code (5 atoms): 17 s on 4 vCPUs (AMD EPYC).", "CCSD(T) in a triple-zeta basis, and MP2 in a quadruple-zeta one, in the DFT code, 2 runs (15 to 20 atoms): 505 to 853 s each on 16 vCPUs (AMD EPYC).", "CCSD(T) in a triple-zeta basis, and MP2 in a quadruple-zeta one, in the DFT code (5 atoms): 16 s on 4 vCPUs (AMD EPYC).", "PBE0-D3(BJ) single points of the two unrelaxed fragments, in the DFT code (15 atoms): 11 s on 4 vCPUs (AMD EPYC)."]}